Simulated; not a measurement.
{"formula": "SrCu2Ge2", "space_group": "I4/mmm", "property": "electric field gradients and quadrupole couplings", "method": {"name": "r²SCAN", "program": "dft", "known_error": "In our tests on 74 crystals, 83 quadrupole couplings of various elements lay typically 10% from the measured ones, and within 25% four times in five, though small ones can be far off."}, "notes": ["The gradients are for atoms at rest. Vzz is the tensor's principal value of largest size. A coupling is the size of eQVzz/h, for the isotope's tabulated quadrupole moment Q (Stone, IAEA, INDC(NDS)-0833, 2021)."], "caution": "Some of these results are doubtful; see the notes after them.", "structure": {"cell": {"a": 4.251, "c": 10.199}, "sites": [["Sr", "2a", 0, 0, 0], ["Cu", "4d", 0, 0.5, 0.25], ["Ge", "4e", 0, 0, 0.3729]], "relaxed_in": "r²SCAN", "starting_structure": "a calculated one from the Materials Project"}, "values": {"sites": {"Sr": {"Vzz_1e21_V_per_m2": 0.68, "asymmetry": 0.0, "isotope": "87Sr", "quadrupole_coupling_size_MHz": 5.02, "highest_NQR_line_MHz": 0.836}, "Cu": {"Vzz_1e21_V_per_m2": 0.0}, "Ge": {"Vzz_1e21_V_per_m2": 7.35, "asymmetry": 0.0, "isotope": "73Ge", "quadrupole_coupling_size_MHz": 34.8, "highest_NQR_line_MHz": 5.8}}}, "ground_state": {"method": "r²SCAN", "program": "dft", "energy_above_hull_meV_per_atom": 0, "magnetic_order": "none"}, "notes_on_the_results": {"notes": ["At Cu, Vzz is under 0.005 in size, and is counted as zero.", "At Sr and Ge, a coarser mesh of k-points may change the gradient by up to a quarter, or by 0.04 × 10²¹ V/m² where it is small."]}, "run_times": {"this_property": ["r²SCAN single point with electric field gradients, 2 runs (5 atoms): 11 s (2,025 k-points) and 31 s (4,608 k-points) on 4 vCPUs (AMD EPYC)."]}}